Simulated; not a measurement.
{"formula": "BN", "crystal": "cubic BN", "space_group": "F-43m", "property": "how much a point defect lowers the lattice thermal conductivity", "of": {"defect": "Zr on B's site", "site": "4a (0, 0, 0)", "charge": 0, "unpaired_electrons": 1, "guest's_distance_from_that_site_in_r²SCAN_Å": 0.15, "masses_amu": {"Zr": 91.2, "B": 10.8}, "1e20_per_cm3_as_percent_of_the_atoms": 0.059}, "series": ["Defects on B's site in cubic BN, at a charge of 0, as scatterers of heat", "Zr on B's site in cubic BN, at each charge, as a scatterer of heat", "Zr on B's site in different crystals, at a charge of 0, as a scatterer of heat"], "method": {"programs": "VASP 6.6.1 for the forces, phono3py 4.13 for three-phonon scattering and the Boltzmann equation, FourPhonon 1.3 for four-phonon scattering, and our own scripts for the sum over the three lowest branches, isotope scattering (by Tamura's formula), relaxations, force constants and T-matrix", "steps": ["The defect's spin and starting structure were taken from a separate search of ours in VASP, among several structures. By that search's energies in r²SCAN, set against HSE06's band edges, this is its stable charge for Fermi levels from 4.87 to 5.79 eV above the valence-band top, in a gap of 5.79 eV.", "It was relaxed in r²SCAN in supercells of 64 and 216 sites, and from r²SCAN's structure in HSE06 and in PBEsol in 64, each at that method's own lattice constants, with its spin held. Since one k-point can distort a defect in the small supercell, r²SCAN relaxed it there with 4 symmetric ones, and the force that one alone then leaves was taken out of the other two methods' relaxations. Its distances and stretching constants are given for the large supercell in r²SCAN, and for the small one in the other two. ", "In each of those, force constants were calculated for the guest and its first neighbours, and for any far-moved or spin-bearing atoms and their neighbours, by moves of ±0.02 Å, with symmetry used for equivalent atoms. In r²SCAN's small supercell that was done for the nearest 17 atoms, out to about the second neighbours, and every method takes the outer ones' part from there. HSE06 and PBEsol take the change from the small supercell to the large one from r²SCAN. Further out, to about 7 Å, the change in the force constants comes from the defect's strain and the pure crystal's third-order constants.", "Each phonon's rate of scattering is the T-matrix's, which holds to all orders for one defect in an endless crystal (after Mingo and others, 2010). It's averaged over the defect's orientations, multiplied by the concentration, and added to the phonon's other rates. A rate that is given for a frequency is a weighted mean over the phonons within about 12% of it, each scaled to it as the fourth power (or within about 20% and as the square, for the pure crystal's). So near a sharp resonance it can be far from the rate at that very frequency. Mass and bonds interfere, so their separate parts don't add up to the whole. A resonance here is a frequency at which one scattering channel's phase shift rises through an odd multiple of π/2, where that channel scatters as strongly as it can. It may be sharp or very broad, and is counted only if the shift goes on by at least 0.1π before it falls back. The shifts are found with the crystal's spectrum smoothed over about 0.2% of its highest frequency, so a resonance that needs a sharper feature of that spectrum, such as a flat band's edge, isn't counted. In 200 tests on coarser grids of frequencies and wavevectors, 96% gave the same result within 3%. In the others the lowest resonance moved by up to 60%, or was found on only one grid.", "The pure crystal was relaxed in each method, at 0 K and with no thermal expansion. HSE06's was relaxed in r²SCAN with the hybrid's change in the forces and stress added, as found in a supercell of 64 atoms.", "Its harmonic force constants come from moving each atom by ±0.02 Å, in r²SCAN in a supercell of 216 atoms. HSE06's and PBEsol's are those, plus the method's own difference from r²SCAN in 64 atoms. Each supercell has one k-point, away from Γ, and a cutoff of 420 eV. The dipoles' long-range part has VASP's Born charges in PBEsol, and the electronic permittivity in r²SCAN from our DFT code. It's multiplied by 0.97 in HSE06 and 0.83 in PBEsol, as fitted to their distant force constants.", "Its third- and fourth-order constants were fitted to the forces in small, randomly shaken supercells, in r²SCAN and in PBEsol. HSE06 has no fit of its own. It takes r²SCAN's, with the third order multiplied by 1.06, the ratio of the two methods' cubic forces in one shaken supercell.", "The conductivity is the lattice's alone, with three-phonon, four-phonon and natural isotope scattering, and is a mean over directions unless one is named. Relaxation times were summed over a mesh of 29,791 wavevectors, except in the three lowest branches, which our own script summed over 6,000 distinct ones that crowd towards Γ. There the three- and four-phonon rates are interpolated, with the three-phonon ones near Γ calculated on meshes two and four times as fine. For longer waves than were calculated, both are taken to fall as the square of the frequency. What the full solution of the Boltzmann equation adds to the relaxation times' result was taken from a mesh of 9,261 wavevectors, and the tunnelling between branches was added."], "known_error": "This method missed our pass mark against measurements at 300 K. For 11 impurities that give few free carriers, r²SCAN's added thermal resistivity is typically off by a factor of 1.6, either way, where the mark was 1.5. The worst three are off by 2.5 to 3, and the conductivity itself typically by 22%. Of 21 pairs of their samples that differ clearly, 15 are in the right order. A twelfth impurity gave no result. The change in the force constants is cut off beyond the nearest atoms, in every method alike. Against r²SCAN's own forces for a frozen sound wave, on ten dopants, that put the bonds' part of the scattering off by about 10% in the middle of the acoustic band, and by a typical factor of 1.5 (2.7 at worst) at the lowest frequencies tested, either way. Against published calculations of 12 defects, r²SCAN's added resistivity is within 40% for nine. For three shallow dopants it's about two to four times smaller than theirs, which we haven't explained."}, "results": {"r²SCAN": {"mean_conductivity_at_300_K_W_per_m_K": {"pure": 788, "1e17 per cm³": 781, "1e18 per cm³": 738, "1e19 per cm³": 572, "1e20 per cm³": 240, "1e21 per cm³": 56.7}, "defects_per_cm3_that_lower_it_by": {"a tenth": 1.9e+18, "half": 3.5e+19}, "with_1e20_defects_per_cm3": {"fall_at_300_K_percent": 70, "added_thermal_resistivity_at_300_K_m_K_per_kW": 2.9, "conductivity_at_300_K_with_part_of_the_scattering_W_per_m_K": {"the change of mass alone": 327, "the change of the bonds alone": 248}, "other_conductivities_W_per_m_K": {"at 200 K": {"pure": 1530, "with_defects": 279}, "at 400 K": {"pure": 588, "with_defects": 231}, "at 600 K": {"pure": 414, "with_defects": 208}, "with boundaries that limit free paths to 20 nm, at 300 K": {"pure": 67.5, "with_defects": 52.3}, "with boundaries that limit free paths to 100 nm, at 300 K": {"pure": 216, "with_defects": 117}, "with boundaries that limit free paths to 1000 nm, at 300 K": {"pure": 535, "with_defects": 181}}, "below_which_half_of_the_heat_is_carried_by_relaxation_times_at_300_K": {"frequency_THz": {"pure": 11}, "free_path_nm": {"pure": 270}}, "mean_scattering_rates_of_phonons_at_300_K_per_ns": {"3 THz": {"by_the_defects": 61, "by_their_mass_alone": 1.3, "by_their_bonds_alone": 2.3, "in_the_pure_crystal": 5.4}, "4 THz": {"by_the_defects": 570, "by_their_mass_alone": 5.6, "by_their_bonds_alone": 10, "in_the_pure_crystal": 9.0}, "6 THz": {"by_the_defects": 65, "by_their_mass_alone": 110, "by_their_bonds_alone": 250, "in_the_pure_crystal": 19}, "8 THz": {"by_the_defects": 62, "by_their_mass_alone": 580, "by_their_bonds_alone": 520, "in_the_pure_crystal": 27}, "12 THz": {"by_the_defects": 150, "by_their_mass_alone": 81, "by_their_bonds_alone": 200, "in_the_pure_crystal": 39}, "16 THz": {"by_the_defects": 150, "by_their_mass_alone": 60, "by_their_bonds_alone": 160, "in_the_pure_crystal": 69}}}, "lowest_resonance": {"frequency_THz": 3.4}, "the_guest's_neighbours": [{"to": "2 N", "distance_Å": 1.91, "stretching_constant_eV_per_Å2": 27.9}, {"to": "2 N", "distance_Å": 1.98, "stretching_constant_eV_per_Å2": 23.2}], "B's_neighbours_in_the_pure_crystal": [{"to": "4 N", "distance_Å": 1.56, "stretching_constant_eV_per_Å2": 9.3}], "principal_stiffnesses_against_moving_that_atom_alone_eV_per_Å2": {"Zr": [30.6, 32.9, 44.2], "B in the pure crystal": [33.1, 33.1, 33.1]}}, "HSE06": {"mean_conductivity_at_300_K_W_per_m_K": {"pure": 879, "1e17 per cm³": 870, "1e18 per cm³": 824, "1e19 per cm³": 637, "1e20 per cm³": 266, "1e21 per cm³": 64.5}, "defects_per_cm3_that_lower_it_by": {"a tenth": 2e+18, "half": 3.5e+19}, "with_1e20_defects_per_cm3": {"fall_at_300_K_percent": 70, "added_thermal_resistivity_at_300_K_m_K_per_kW": 2.6, "conductivity_at_300_K_with_part_of_the_scattering_W_per_m_K": {"the change of mass alone": 349, "the change of the bonds alone": 278}, "other_conductivities_W_per_m_K": {"at 200 K": {"pure": 1720, "with_defects": 312}, "at 400 K": {"pure": 651, "with_defects": 256}, "at 600 K": {"pure": 460, "with_defects": 232}, "with boundaries that limit free paths to 20 nm, at 300 K": {"pure": 69.4, "with_defects": 54.4}, "with boundaries that limit free paths to 100 nm, at 300 K": {"pure": 226, "with_defects": 125}, "with boundaries that limit free paths to 1000 nm, at 300 K": {"pure": 579, "with_defects": 197}}, "below_which_half_of_the_heat_is_carried_by_relaxation_times_at_300_K": {"frequency_THz": {"pure": 11}, "free_path_nm": {"pure": 310}}, "mean_scattering_rates_of_phonons_at_300_K_per_ns": {"3 THz": {"by_the_defects": 31, "by_their_mass_alone": 1.2, "by_their_bonds_alone": 1.9, "in_the_pure_crystal": 4.7}, "4 THz": {"by_the_defects": 470, "by_their_mass_alone": 5.2, "by_their_bonds_alone": 8.1, "in_the_pure_crystal": 8.4}, "6 THz": {"by_the_defects": 78, "by_their_mass_alone": 95, "by_their_bonds_alone": 180, "in_the_pure_crystal": 16}, "8 THz": {"by_the_defects": 59, "by_their_mass_alone": 620, "by_their_bonds_alone": 470, "in_the_pure_crystal": 23}, "12 THz": {"by_the_defects": 130, "by_their_mass_alone": 86, "by_their_bonds_alone": 190, "in_the_pure_crystal": 35}, "16 THz": {"by_the_defects": 150, "by_their_mass_alone": 62, "by_their_bonds_alone": 160, "in_the_pure_crystal": 65}}}, "lowest_resonance": {"frequency_THz": 3.5}, "the_guest's_neighbours": [{"to": "2 N", "distance_Å": 1.89, "stretching_constant_eV_per_Å2": 30.1}, {"to": "2 N", "distance_Å": 1.97, "stretching_constant_eV_per_Å2": 24.8}], "B's_neighbours_in_the_pure_crystal": [{"to": "4 N", "distance_Å": 1.56, "stretching_constant_eV_per_Å2": 10.5}], "principal_stiffnesses_against_moving_that_atom_alone_eV_per_Å2": {"Zr": [31.6, 33.2, 46.3], "B in the pure crystal": [34.8, 34.8, 34.8]}}, "PBEsol": {"mean_conductivity_at_300_K_W_per_m_K": {"pure": 844, "1e17 per cm³": 837, "1e18 per cm³": 795, "1e19 per cm³": 616, "1e20 per cm³": 258, "1e21 per cm³": 63.3}, "defects_per_cm3_that_lower_it_by": {"a tenth": 2.1e+18, "half": 3.6e+19}, "with_1e20_defects_per_cm3": {"fall_at_300_K_percent": 69, "added_thermal_resistivity_at_300_K_m_K_per_kW": 2.7, "conductivity_at_300_K_with_part_of_the_scattering_W_per_m_K": {"the change of mass alone": 339, "the change of the bonds alone": 273}, "other_conductivities_W_per_m_K": {"at 200 K": {"pure": 1640, "with_defects": 303}, "at 400 K": {"pure": 626, "with_defects": 248}, "at 600 K": {"pure": 436, "with_defects": 223}, "with boundaries that limit free paths to 20 nm, at 300 K": {"pure": 69.5, "with_defects": 54.5}, "with boundaries that limit free paths to 100 nm, at 300 K": {"pure": 225, "with_defects": 124}, "with boundaries that limit free paths to 1000 nm, at 300 K": {"pure": 566, "with_defects": 193}}, "below_which_half_of_the_heat_is_carried_by_relaxation_times_at_300_K": {"frequency_THz": {"pure": 11}, "free_path_nm": {"pure": 290}}, "mean_scattering_rates_of_phonons_at_300_K_per_ns": {"3 THz": {"by_the_defects": 150, "by_their_mass_alone": 1.3, "by_their_bonds_alone": 1.9, "in_the_pure_crystal": 5.2}, "4 THz": {"by_the_defects": 69, "by_their_mass_alone": 6.0, "by_their_bonds_alone": 9.0, "in_the_pure_crystal": 9.2}, "6 THz": {"by_the_defects": 160, "by_their_mass_alone": 130, "by_their_bonds_alone": 260, "in_the_pure_crystal": 17}, "8 THz": {"by_the_defects": 66, "by_their_mass_alone": 520, "by_their_bonds_alone": 220, "in_the_pure_crystal": 23}, "12 THz": {"by_the_defects": 120, "by_their_mass_alone": 78, "by_their_bonds_alone": 190, "in_the_pure_crystal": 37}, "16 THz": {"by_the_defects": 140, "by_their_mass_alone": 63, "by_their_bonds_alone": 150, "in_the_pure_crystal": 69}}}, "lowest_resonance": {"frequency_THz": 3.3}, "the_guest's_neighbours": [{"to": "2 N", "distance_Å": 1.89, "stretching_constant_eV_per_Å2": 30.1}, {"to": "2 N", "distance_Å": 1.97, "stretching_constant_eV_per_Å2": 23.7}], "B's_neighbours_in_the_pure_crystal": [{"to": "4 N", "distance_Å": 1.56, "stretching_constant_eV_per_Å2": 10.0}], "principal_stiffnesses_against_moving_that_atom_alone_eV_per_Å2": {"Zr": [28.7, 37.8, 46.9], "B in the pure crystal": [33.0, 33.0, 33.0]}}}, "agreement": "At 300 K, 1e20 of these defects per cm³ lower the mean conductivity by 70% in r²SCAN, 70% in HSE06 and 69% in PBEsol. So the methods agree closely on the added resistivity, whose largest value is 1.11 times the smallest. Beside that of the B that it replaces, the guest's mean stiffness is 9% higher in r²SCAN, 6% higher in HSE06 and 15% higher in PBEsol. In r²SCAN the change of the bonds alone scatters more than that of mass; in HSE06 and PBEsol the changes of mass and of the bonds scatter about equally. The lowest resonance is at 3.4 THz in r²SCAN, 3.5 THz in HSE06 and 3.3 THz in PBEsol.", "structure": {"host": {"cell_in_Å": {"r²SCAN": {"a": 3.613}, "HSE06": {"a": 3.597}, "PBEsol": {"a": 3.607}}, "sites_in_r²SCAN": [["B", "4a", 0.0, 0.0, 0.0], ["N", "4c", 0.25, 0.25, 0.25]], "starting_structure": "a measured one from the Crystallography Open Database"}, "the_guest's_place_in_r²SCAN_as_fractions_of_the_cell": [0.999, 0.041, 0.0], "nearby_atoms_in_r²SCAN_in_Å_from_the_guest_with_x_along_a_and_y_in_the_plane_of_a_and_b": [["Zr", 0.0, 0.0, 0.0], ["N", 1.16, 0.98, 1.16], ["N", -1.16, 0.98, -1.16], ["N", -1.09, -1.25, 1.09], ["N", 1.09, -1.25, -1.09], ["B", 1.89, 1.72, 0.05], ["B", -0.05, 1.72, -1.89], ["B", -1.89, 1.72, -0.05], ["B", 0.05, 1.72, 1.89], ["B", 1.86, -0.2, -1.86], ["B", -1.85, -0.2, 1.85], ["B", -1.89, -0.11, -1.89], ["B", 1.89, -0.11, 1.89], ["B", -1.85, -2.01, 0.03], ["B", -0.03, -2.01, 1.85], ["B", 1.85, -2.01, -0.03], ["B", 0.03, -2.01, -1.85]]}, "notes": {"on all the methods": ["These values are for this defect alone, spread at random, with no clusters or precipitates. The higher concentrations may be far more than the crystal can dissolve.", "Scattering by the defect's spin, or by its hopping between equivalent distortions, is left out.", "Spin–orbit coupling is left out.", "In r²SCAN, the added resistivity at 1e20 per cm³ changes by 1.9% without the finest mesh of wavevectors, by relaxation times, and by 2.5% if the second neighbours' own force constants come from the strain alone.", "In the small supercell, one k-point leaves a force of up to 0.17 eV/Å in r²SCAN on the structure that was relaxed with several. So the defect feels its periodic images strongly there, and the other methods' differences from r²SCAN are less sure.", "The pure crystal's own force constants and scattering rates were calculated once beforehand, in 86 core-hours, which the runs below leave out."], "on PBEsol": ["Its highest filled level lies only 0.27 eV below the lowest empty one of that spin. The force constants are sensitive to that gap, and phonons may also scatter by exciting the electrons, which is left out."]}, "run_times": ["r²SCAN relaxation in VASP, 2 runs (64 to 216 atoms): 501 to 863 s each on 32 vCPUs (AMD EPYC).", "r²SCAN relaxation in VASP (64 atoms): 84 s on 16 vCPUs (Intel Xeon).", "r²SCAN force constants in VASP, 2 runs (64 atoms): 3,056 to 3,240 s each on 16 vCPUs (AMD EPYC, Intel Xeon).", "the change in the force constants, and the supercell's stability, 7 runs: 1 to 2 s each on 4 vCPUs (AMD EPYC, Intel Xeon).", "r²SCAN force constants in VASP, 5 runs (216 atoms): 1,618 to 2,465 s each on 32 vCPUs (AMD EPYC, Intel Xeon).", "the T-matrix, and the Boltzmann equation in phono3py, 3 runs: 272 to 324 s each on 16 vCPUs (AMD EPYC, Intel Xeon).", "the scattering's phase shifts, for any resonances, 3 runs: 63 to 104 s each on 16 vCPUs (AMD EPYC, Intel Xeon).", "HSE06 relaxation in VASP (64 atoms): 334 s on 16 vCPUs (Intel Xeon).", "HSE06 single point, with the orbitals' phases, in VASP (64 atoms): 138 s on 16 vCPUs (Intel Xeon).", "HSE06 force constants in VASP, 2 runs (64 atoms): 12,851 to 14,705 s each on 16 vCPUs (Intel Xeon).", "PBEsol relaxation in VASP (64 atoms): 104 s on 16 vCPUs (AMD EPYC).", "PBEsol force constants in VASP, 2 runs (64 atoms): 590 to 759 s each on 16 vCPUs (AMD EPYC, Intel Xeon)."]}